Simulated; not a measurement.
{"formula": "RbCaScCl6", "space_group": "P-31c", "property": "effective masses", "method": {"name": "r²SCAN+rVV10 without spin–orbit coupling or phonons, as the bare bands' conductivity masses, averaged over each edge's carriers at 300 K", "program": "The DFT code and BoltzTraP2 26.3.1"}, "notes": ["A carrier's mass is the harmonic mean over directions.", "The distance to the next band is the least at one k-point, among the states within 0.1 eV of the edge.", "A density-of-states mass gives the effective density of states at 300 K, and can lie under the conductivity mass where a band isn't parabolic.", "Values are capped at 50 mₑ. A heavier mass is only rough, and the interpolation's noise can make it far too light.", "Coordinates of k are in the reciprocal axes of the conventional cell.", "The remaining notes are on the crystal's structure and ground state.", "The gap of a halide in r²SCAN+rVV10 is typically 25 to 35% too narrow, by our tests."], "caution": "Some of these results are doubtful; see the notes after them.", "structure": {"cell": {"a": 6.852, "c": 13.732}, "sites": [["Rb", "2b", 0, 0, 0], ["Ca", "2c", "1/3", "2/3", 0.25], ["Sc", "2d", "2/3", "1/3", 0.25], ["Cl", "12i", 0.0246, 0.3851, 0.6439]], "relaxed_in": "r²SCAN+rVV10", "starting_structure": "a calculated one from the Alexandria database"}, "values": {"electron_mass_mₑ": 44, "electron_masses_by_direction_mₑ": {"in the ab plane": 40, "along c": "over 50"}, "electron_density_of_states_mass_mₑ": 31, "effective_density_of_conduction_states_at_300_K_per_cm3": 4.3e+21, "conduction_bottom_at": "near k = (0.44, 0, 0)", "distance_to_the_next_conduction_band_eV": 0.0, "hole_mass_mₑ": 14, "hole_masses_by_direction_mₑ": {"in the ab plane": 17, "along c": 11}, "hole_density_of_states_mass_mₑ": 18, "effective_density_of_valence_states_at_300_K_per_cm3": 1.9e+21, "valence_top_at": "near k = (0.44, 0, 0)", "distance_to_the_next_valence_band_eV": 0.0}, "ground_state": {"method": "r²SCAN+rVV10", "program": "dft", "energy_above_hull_meV_per_atom": 22, "magnetic_order": "none"}, "notes_on_the_results": {"notes": ["Electrons, whose edge lies at a point near k = (0.44, 0, 0): 40.0 mₑ in the ab plane and 57 along c, with a harmonic mean of 44.4. Their density-of-states mass, with all bands and valleys, is 30.9 mₑ. At the edge's own wavevector, the next band lies 0.02 eV higher. Among the states within 0.1 eV of the edge, that vertical distance falls to zero.", "A check of the slopes at some points suggests that the interpolation makes the electrons about 11% too heavy."], "on_the_method": {"known_error": "We have no test on bands as narrow as its electrons' and holes', whose masses depend strongly on the functional, and whose real carriers often hop as small polarons."}}, "run_times": {"this_property": ["r²SCAN+rVV10 single point with band energies, 5 runs (18 atoms, 32 k-points): from 4 s (bands at 17 k-points) to 89 s (bands at 320 k-points) on 16 vCPUs, summing to 3.1 min.", "r²SCAN+rVV10 single point with band energies (18 atoms, 32 k-points, bands at 1 k-point): 14 s on 4 vCPUs (Intel Xeon).", "BoltzTraP2, band interpolation and Boltzmann transport (18 atoms, 18 bands, 93 irreducible k-points): 4 s on 4 vCPUs (AMD EPYC).", "Together these used 51 vCPU-minutes."]}}